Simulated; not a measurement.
{"property": "capture of carriers at a defect's level", "host": "wurtzite AlN", "formula": "AlN", "space_group": "P6_3mc", "defect": "Hf on a site of Al next to a vacancy of N", "symbol": "Hf_Al–v_N", "level": "(-1/-2)", "series": ["Capture at the levels of Hf_Al–v_N in wurtzite AlN", "Capture at the (-1/-2) level of Hf_Al in wurtzite AlN, alone and with a neighbouring defect", "Capture at the (-1/-2) level of v_N in wurtzite AlN, alone and with a neighbouring defect"], "method": "Every value is calculated by DFT, and not measured, in our plane-wave PAW DFT code. Each is under its method's name: the screened hybrid HSE06; DD-r²SCAN, which is r²SCAN with a share of 1/ε∞ = 0.236 of unscreened exact exchange; the middle-range hybrid HISS; or plain r²SCAN, whose gap is too narrow. The cell has 160 sites, on r²SCAN's lattice, with one mean-value k-point and smooth cutoffs centred on 480 eV (HSE06 and HISS) and 510 eV (DD-r²SCAN and r²SCAN). Each charge's start came from a search of many sites, shapes and spins in r²SCAN and HSE06, on an earlier build. HSE06 relaxed those starts. To find two states that a downhill path joins, one charge's structure is then given the other charge and relaxed. Each method relaxed both states at those spins, and followed each along the line through the minima, with closed shells kept unpolarised. Lower electronic states were searched for at both minima's structures, and not at the other points. The points take a looser SCF tolerance than the default, which moved a test's energy by under 0.2 meV. Where the carrier leaves its orbital on the defect, the difference of the two curves is extended as a straight line. Levels have Kumagai and Oba's correction (Phys. Rev. B 89, 195205), and count from that method's own band edges. The ions beyond the cell are added, as a second vibration that a point charge displaces, to the relaxation energies, Huang–Rhys factors, light, barriers and cross-sections. Cross-sections follow Alkauskas, Yan and Van de Walle (Phys. Rev. B 90, 075202), on each method's anharmonic curves. All take HSE06's electron–phonon coupling with the bands within 26 meV of the edge, uncorrected for the cell's charge, and a point charge's Sommerfeld factor at HSE06's harmonic mean mass. That analysis is by our own code. There is no spin–orbit coupling, dispersion term, vibrational entropy or narrowing of the gap by vibrations.", "lab_check": {"result": "This kind missed most of the marks that were set before it was compared with measurements. Only its levels passed. The figures are HSE06's, mostly for Si, Ge and GaN, and no gate oxide or silicon nitride was checked.", "levels": "Passed in HSE06 and DD-r²SCAN, and missed in the other two. 55 of 57 were found, and missed by 0.13 eV on average (10% of the gap), and by up to 0.67. DD-r²SCAN's missed by 0.13, HISS's by 0.18 and r²SCAN's by 0.28. Differences within a host missed by 0.14 eV, which is 90% of their mean size, though those over 0.2 eV had the right sign in 93% of pairs. The only three in oxides (Ga₂O₃ and ZnO) were all about 0.4 eV too shallow (34 to 71% of their depth). HSE06's gaps of GaN and AlN are 8% too narrow, and the other hybrids' 5 to 16% too wide. Oxides' gaps may be further off.", "relaxation_energies": "Missed. 20 were too large by 0.17 eV on average (53% of the measured mean), as an offset and not a factor, and the other hybrids' were larger still. In GaN about 0.07 eV of that comes from how the measured ones are defined. Changes within a host were good to 28%, and those over 0.1 eV had the right sign in 96% of pairs. Ten phonon energies were 37% too low, largely as they leave out the ions beyond the cell.", "light": "Missed. All 16 energies were too low, by 0.45 eV on average (17%; DD-r²SCAN's missed by 12% and HISS's by 11%) and by up to 1.3 in ZnO, though changes over 0.2 eV within a host all had the right sign. Ten widths in GaN were within 11% on average, but their order was unreliable.", "cross_sections": "Missed badly. 30 of 44 got a value. The 16 that release under three times their relaxation energy were off by a median factor of 10, and by up to 10⁵. The other 14 were off by a median factor of about 6,000, and by up to 10¹⁰ or more, nearly all too low, as were all 7 at attractive centres.", "barriers": "Missed. The cross-sections' own had a value for only 11, which missed by 0.02 eV on average, or as much as their size. Of the 16 classical barriers on the curves, 8 were under 0.1 eV, and the rest were 0.12 to 2.3 eV. So a high barrier or a small cross-section here doesn't show that the real capture is slow."}, "known_error": "A random sample, of 69 levels of 25 defects, was repeated in HSE06 in a cell about twice as large, at one k-point. In gaps over 2 eV the levels moved by 0.3% of the gap on average, the relaxation energies by 1.5% of their mean and the barriers by 5% of theirs. In narrower gaps those were 1.3%, 7% and 27%, the last mostly in a few cases. Cross-sections typically moved under twofold, but at worst by over 10⁵ (in Ge). By the later, fuller set of those repeats, about one in nine distances between the minima, and one in seven Huang–Rhys factors, moved by 10% or more. Searching 26 crossings in all coordinates changed their barriers by about 20% of their mean, and lowered 5 by over 0.1 eV. In a small cell, VASP's HSE06 repeated 172 sums of the two relaxation energies to 0.3% of their mean in the wider gaps, and to 0.5% in the narrower. In one more it ended in another electronic state, and was 55% higher. A barrier that rests on an extended curve is rough. Searching 61 defects again, with three times the random moves, found a lower state at 7 of their 183 stable charges (4%).", "definitions": "Q is the mass-weighted distance along the straight line from the higher charge's minimum (x = 0) to the lower's (x = 1). A charge's relaxation energy is its energy at the other's structure above its own minimum. Its phonon energy is from the cell's curvature along Q about that minimum, and its Huang–Rhys factor counts the phonons in its relaxation. A barrier on the curves is the least classical energy at which the two states meet, with the carrier at its band's edge. Tunnelling or a crossing off the line can make a real activation energy far lower, and a repulsive centre's field adds to it. Marcus's is (released − λ)²/4λ, for the mean relaxation energy λ, where the two are within twofold. A capture is inverted if it releases more than the final charge's relaxation energy. Light's energies are vertical ones, between the level and that band's edge. They're given where they lie in the gap and both charges keep the carrier on the defect, and don't show that it glows. A width is at half height, for a Gaussian. It takes one vibration along the line for all those in the cell, and so is narrower than they would give wherever soft and stiff ones both take part. A cross-section is for direct capture by many phonons alone, into one final structure, and is the coefficient over √(3kT/m), with the density-of-states mass. It leaves out capture through excited or hydrogen-like states, other vibrations, Auger capture and light, so a real one can be far larger. The carrier is taken to be in its band, though many oxides trap holes by themselves. A host's atom between the sites, with an empty site beside it, has sometimes just swung aside by about 1 Å, with its bonds whole. A small v is a vacancy.", "band_gap_eV": {"HSE06": 5.59, "DD-r²SCAN": 6.65, "HISS": 6.62, "r²SCAN": 4.91}, "level_above_valence_band_eV": {"HSE06": 4.83, "DD-r²SCAN": 5.47, "HISS": 5.42, "r²SCAN": 4.34}, "distance_between_the_minima_u½Å": {"HSE06": 1.24, "DD-r²SCAN": 1.23, "HISS": 1.24, "r²SCAN": 1.22}, "longest_move_of_an_atom_Å": {"HSE06": 0.1, "DD-r²SCAN": 0.1, "HISS": 0.1, "r²SCAN": 0.1}, "part_of_each_relaxation_energy_from_ions_beyond_the_cell_eV": 0.2, "states": [{"charge": -1, "net_spin_μB": 1, "structure_in_HSE06": "One Hf lies on a 4-fold site of Al, with 4 N at 2.09 to 2.93 Å. A 4-fold site of N is empty, 1.63 Å from the Hf.", "relaxation_energy_eV": {"HSE06": 0.65, "DD-r²SCAN": 0.68, "HISS": 0.7, "r²SCAN": 0.64}, "phonon_energy_meV": {"HSE06": 49, "DD-r²SCAN": 51, "HISS": 52, "r²SCAN": 49}, "Huang_Rhys_factor": {"HSE06": 11.0, "DD-r²SCAN": 11.0, "HISS": 11.0, "r²SCAN": 11.0}}, {"charge": -2, "net_spin_μB": 0, "structure_in_HSE06": "One Hf lies on a 4-fold site of Al, with 4 N at 2.13 to 2.94 Å and 1 Al at 2.71 Å. A 4-fold site of N is empty, 1.63 Å from the Hf.", "relaxation_energy_eV": {"HSE06": 0.64, "DD-r²SCAN": 0.66, "HISS": 0.68, "r²SCAN": 0.62}, "phonon_energy_meV": {"HSE06": 50, "DD-r²SCAN": 51, "HISS": 52, "r²SCAN": 50}, "Huang_Rhys_factor": {"HSE06": 11.0, "DD-r²SCAN": 11.0, "HISS": 11.0, "r²SCAN": 10.0}}], "electron_capture": {"reaction": "Hf_Al–v_N(-1) + e⁻ → Hf_Al–v_N(-2)", "centre": "repulsive", "energy_released_eV": {"HSE06": 0.77, "DD-r²SCAN": 1.18, "HISS": 1.19, "r²SCAN": 0.57}, "barrier_on_the_curves_eV": {"HSE06": 0.01, "r²SCAN": 0.0}, "Marcus's_barrier_eV": {"HSE06": 0.01, "DD-r²SCAN": 0.1, "HISS": 0.09, "r²SCAN": 0.0}, "emitted_light_eV": {"HSE06": 0.13, "DD-r²SCAN": 0.52, "HISS": 0.51}, "absorbed_light_that_frees_the_carrier_eV": {"HSE06": 1.42, "DD-r²SCAN": 1.86, "HISS": 1.89, "r²SCAN": 1.21}, "doubts_on_the_cross_section": "The coupling along the line is very weak, as it is where symmetry forbids it, so other vibrations, or a band just past the edge, may carry the capture.", "direct_multiphonon_cross_section_at_300_K_cm²": {"HSE06": 4.1e-21, "DD-r²SCAN": 6.7e-22, "HISS": 7.2e-22, "r²SCAN": 4.1e-21}, "its_range_among_the_hybrids_in_decades": 0.8, "in_HSE06": {"coupling_eV_per_u½Å": 0.0005, "coupling_taken_at": "Hf_Al–v_N(-2)", "Sommerfeld_factor_at_300_K": 0.0077, "coefficient_at_300_K_cm³_per_s": 8.8e-14, "cross_section_cm²": {"150 K": 9.9e-22, "450 K": 7.5e-21}, "its_activation_energy_near_300_K_eV": 0.04}}, "hole_capture": {"reaction": "Hf_Al–v_N(-2) + h⁺ → Hf_Al–v_N(-1)", "centre": "attractive", "energy_released_eV": {"HSE06": 4.83, "DD-r²SCAN": 5.47, "HISS": 5.42, "r²SCAN": 4.34}, "barrier_rests_on_an_extended_curve_in": "HSE06, DD-r²SCAN, HISS and r²SCAN", "barrier_on_the_curves_eV": {"HSE06": "over 2.5", "DD-r²SCAN": "over 2.5", "HISS": "over 2.5", "r²SCAN": "over 2.5"}, "Marcus's_barrier_eV": {"HSE06": "over 2.5", "DD-r²SCAN": "over 2.5", "HISS": "over 2.5", "r²SCAN": "over 2.5"}, "emitted_light_eV": {"HSE06": 4.17, "DD-r²SCAN": 4.79, "HISS": 4.73, "r²SCAN": 3.7}, "its_width_at_0_K_eV": {"HSE06": 0.5, "DD-r²SCAN": 0.51, "HISS": 0.52, "r²SCAN": 0.5}, "absorbed_light_that_frees_the_carrier_eV": {"HSE06": 5.46, "DD-r²SCAN": 6.13, "HISS": 6.11}, "doubts_on_the_cross_section": "In HSE06 the capture releases over three times its relaxation energy, where one vibration gives far too little, and other routes usually take over. The coupling along the line is very weak, as it is where symmetry forbids it, so other vibrations, or a band just past the edge, may carry the capture. An attractive centre often captures much faster through its hydrogen-like states.", "direct_multiphonon_cross_section_at_300_K_cm²": {"HSE06": "under 1e-24", "DD-r²SCAN": "under 1e-24", "HISS": "under 1e-24", "r²SCAN": "under 1e-24"}, "in_HSE06": {"coupling_eV_per_u½Å": 0.0002, "coupling_taken_at": "Hf_Al–v_N(-1)", "Sommerfeld_factor_at_300_K": 32.0}}, "agreement_between_methods": {"the_level_lies": {"in the gap's upper half": "HSE06, DD-r²SCAN, HISS and r²SCAN"}, "the_lower_barrier_on_the_curves_is": {"the electron's": "HSE06, DD-r²SCAN, HISS and r²SCAN"}, "the_electron's_capture_is": {"inverted": "HSE06, DD-r²SCAN and HISS", "not inverted": "r²SCAN"}, "the_hole's_capture_is": {"inverted": "HSE06, DD-r²SCAN, HISS and r²SCAN"}, "range_of_λ_among_the_hybrids_as_percent_of_its_mean": 7}, "atoms_in_HSE06": {"orbital_that_takes_the_carrier": "By Löwdin's projections at x = 0.5 and one k-point, which can make like atoms differ, it has 32% on Hf1 (mostly d), 15% on Al1 (mostly p), 13% on Al2 (mostly p) and 5% on Al3 (mostly p), and 3% on the half of the atoms that is furthest from the defect.", "bonds_and_near_distances_that_change_most_Å_from_-1_to_-2": ["Al2–Al3 3.063 → 2.935", "Al1–Al3 3.037 → 2.931", "Al2–Hf1 2.837 → 2.768", "N5–Al2 1.932 → 1.982", "N4–Al1 1.929 → 1.978", "Al4–N10 1.981 → 2.029", "Al2–N9 1.934 → 1.981", "Al1–N8 1.938 → 1.983", "N2–Hf1 2.095 → 2.132"], "shortest_distances_between_a_vacancy's_neighbours_Å": ["Al–Hf 2.76 → 2.71 (3.07 in the perfect crystal)", "Al–Hf 2.83 → 2.76 (3.11 in the perfect crystal)", "Al–Hf 2.84 → 2.77 (3.11 in the perfect crystal)", "Al–Al 2.95 → 2.99 (3.11 in the perfect crystal)", "Al–Al 3.04 → 2.93 (3.07 in the perfect crystal)", "Al–Al 3.06 → 2.94 (3.07 in the perfect crystal)"], "columns": "atom | place at x = 0, in Å from the defect's middle | move to x = 1, in Å | moments at x = 0 and 1, in μB | Bader charges likewise", "nearest_atoms": ["Hf1 | -0.68 0.39 0.20 | 0.00 0.00 0.02 | 0.35 0.00 | 1.50 1.34", "Al1 | 2.14 0.47 0.44 | -0.06 0.06 -0.03 | 0.12 0.00 | 1.72 1.50", "Al2 | 0.67 -2.09 0.45 | -0.08 0.03 -0.05 | 0.11 0.00 | 1.67 1.50", "Al3 | 0.67 -0.38 -2.08 | 0.00 -0.01 0.09 | 0.05 0.00 | 1.57 1.50", "N1 | -0.85 2.43 -0.25 | -0.01 0.03 0.00 | 0.02 0.00 | -2.33 -2.36", "N2 | -2.54 -0.48 -0.25 | -0.03 -0.01 0.00 | 0.02 0.00 | -2.33 -2.36", "N3 | -0.88 0.51 2.37 | -0.02 0.01 0.02 | 0.00 0.00 | -2.37 -2.38", "Al4 | 0.71 -0.41 2.78 | 0.00 0.00 -0.06 | 0.01 0.00 | 2.47 2.46", "N4 | 3.75 -0.38 -0.19 | -0.02 0.01 0.00 | 0.00 0.00 | -2.49 -2.49", "N5 | 2.21 -3.06 -0.19 | -0.02 0.00 0.00 | 0.00 0.00 | -2.49 -2.49", "N6 | -0.88 -3.11 -0.19 | -0.04 -0.08 0.00 | 0.06 0.00 | -2.50 -2.51", "N7 | 2.26 2.32 -0.19 | 0.05 0.07 -0.01 | 0.06 0.00 | -2.50 -2.52", "N8 | 2.31 0.54 2.37 | 0.02 0.01 0.01 | 0.01 0.00 | -2.52 -2.52", "N9 | 0.69 -2.27 2.38 | -0.01 -0.01 -0.01 | 0.01 0.00 | -2.52 -2.52", "N10 | 0.70 -0.40 4.76 | 0.00 0.00 -0.02 | 0.00 0.00 | -2.48 -2.48"]}, "curves_in_HSE06": {"columns": "x | Q in u½Å | the cell's energy in eV above its own minimum, of Hf_Al–v_N(-1) | of Hf_Al–v_N(-2). Brackets mark a point that the curve leaves out, as one charge's electrons are changing their state there or before it, and a dash one that wasn't obtained.", "points": ["-2.48 | -3.08 | 2.584 | (4.573)", "-1.80 | -2.23 | 1.391 | 3.134", "-1.17 | -1.45 | 0.595 | 1.953", "-0.56 | -0.69 | 0.138 | 1.040", "0.00 | 0.00 | 0.000 | 0.438", "0.25 | 0.31 | 0.028 | 0.248", "0.50 | 0.62 | 0.113 | 0.111", "0.75 | 0.93 | 0.255 | 0.028", "1.00 | 1.24 | 0.454 | 0.000", "1.56 | 1.93 | (1.001) | 0.143", "2.14 | 2.66 | – | 0.604", "2.73 | 3.39 | – | 1.403", "3.34 | 4.15 | – | 2.602"]}, "host_crystal": {"primitive_cell_Å": ["3.1071 0.0000 0.0000", "-1.5536 2.6908 0.0000", "0.0000 0.0000 4.9789"], "supercell_matrix": [[-4, 0, 0], [1, -2, 2], [2, 5, 0]], "nearest_image_Å": 12.4, "means_over_directions_in_r²SCAN": {"optical_permittivity": 4.24, "static_permittivity": 8.23, "mean_longitudinal_optical_phonon_meV": 113}, "masses_of_one_band_and_valley_in_HSE06": {"electron": {"density_of_states": 0.3, "harmonic_mean": 0.3}, "hole": {"density_of_states": 1.6, "harmonic_mean": 0.64}}}, "run_times": ["HSE06 relaxation and search for lower electronic states in our DFT code, 3 runs (159 atoms): 17 to 33 s each on one H100.", "HSE06 in our DFT code: both charges' relaxations, the points of both curves, and the searches for lower electronic states (159 atoms): 128 s on one H100.", "HSE06 relaxation of the perfect supercell, and band edges in the primitive cell, in our DFT code (160 atoms): 16 s on one H200.", "HSE06 electron–phonon couplings with the band edges in our DFT code (159 atoms): 81 s on one H100.", "DD-r²SCAN in our DFT code: both charges' relaxations, the points of both curves, and the searches for lower electronic states (159 atoms): 176 s on one H100.", "DD-r²SCAN relaxation of the perfect supercell, and band edges in the primitive cell, in our DFT code (160 atoms): 17 s on one H200.", "HISS in our DFT code: both charges' relaxations, the points of both curves, and the searches for lower electronic states (159 atoms): 184 s on one H100.", "HISS relaxation of the perfect supercell, and band edges in the primitive cell, in our DFT code (160 atoms): 34 s on one H200.", "r²SCAN in our DFT code: both charges' relaxations, the points of both curves, and the searches for lower electronic states (159 atoms): 583 s on 32 vCPUs (AMD EPYC 9755).", "r²SCAN relaxation of the perfect supercell, and band edges in the primitive cell, in our DFT code (160 atoms): 12 s on one H200."]}